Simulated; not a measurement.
{"subject": "Segregation of W in place of Si to the coincidence interface of Si-terminated CoSi2(111) with two sheets of graphene", "series": ["Guests in place of Si at the coincidence interface of Si-terminated CoSi2(111) with two sheets of graphene, in which the guest changes", "W in place of Si at the interfaces of CoSi2 (fluorite), in which the other material or the faces that meet changes"], "method": "Plane-wave PAW r²SCAN+rVV10, at a cutoff of 510 eV, with no spin–orbit coupling, zero-point energy or entropy. The periodic cell has 192 sites and one guest for every 1.10 nm² of the interface, 11.3 Å from its images. Its size is fixed, and its second interface, whose atoms are held, is 13.9 Å away across the CoSi2. The learned potential PET-MAD proposed forms at the interface from 48 starts. r²SCAN+rVV10 relaxed 5 of those forms, mostly the likeliest to be lowest. The perfect crystal, in a cell of 96 sites, was searched likewise. Throughout, the perfect crystal included, the guest replaces one Si atom. It may prefer another sort of site, which isn't compared here. A guest beside a vacancy wasn't tried, and a large one may lie lower there. Nor was it tried on the sites of the C or inside that, where it may lie lower. Relaxations ran to 0.015 eV/Å, looser than the program's default, on 4 k-points with a Gaussian smearing of 0.25 eV. Each energy is a single point on 27 k-points, at a smearing of 0.15 eV, with a search for lower electronic states, extrapolated to no smearing. In those the program solves a few k-points and interpolates to the rest, which isn't its default, and the search's trials take a coarser mesh. The other cells' meshes are about as dense. The other methods are such single points on r²SCAN+rVV10's lowest structures, scaled to their own volume of CoSi2: rev-vdW-DF2 (390 eV, lengths × 1.0081) and RPBE+D4 (390 eV, lengths × 0.994). Neighbours are an element's atoms up to 1.25 times as far as its nearest. A segregation energy is a form's energy less that of the guest's lowest form in the perfect crystal, so a negative one means that the interface binds it. Whether the guest would dissolve or precipitate isn't tested.", "known_errors": "In our tests on 6 cases at interfaces, twice the area moved the lowest segregation energy by 0.04 eV on average (8% of the mean size, and at most 0.11 eV), and the change in the work of separation by 0.07 eV on average (8% of the mean size, and at most 0.18 eV). Harder searches on other potentials found a form over 0.05 eV lower, in the bulk or at the interface, in none of 20 random cases, and on the faces in 4 of 20. None of those tests had a compound wire or SiO2. ", "lab_check": "Too few measurements could be compared to pass or fail our segregation energies at interfaces. Against the only one, a loosely measured enthalpy at Al's interface with Al₂O₃, r²SCAN bound the guest too weakly, by 57% of the measured size.", "clean_interface": {"method": "r²SCAN+rVV10", "surface_cells_of_wire_and_partner": [3, 7], "angle_between_their_shortest_lattice_vectors_deg": 10.9, "wire_strain_percent": 0, "partner_principal_strains_percent": [0.1, 0.1], "wire_thickness_A": 13.9, "partner_thickness_A": 6.7, "wire_atoms_in_a_full_layer": 27, "wire_atoms_added_at_the_interface": 0, "wires_outer_layers": [{"atoms": 27, "spacing_from_the_partners_first_layer_A": 4.1}], "pairs_across_the_interface": {"Co-C": {"shortest_A": 4.15}, "Si-C": {"shortest_A": 3.4}}, "a_layer_of_the_wire": "It has 3 planes, over which its values are means. The outermost plane is 3.41 Å from the partner's first layer.", "work_of_separation_J_m2": 0.4, "work_of_parting_one_layer_within_the_wire_J_m2": 3.67, "found_by": "learned potentials' searches over translations and the number of the wire's formula units, with the lowest forms relaxed in r²SCAN+rVV10. The orientation and termination were chosen, and the interface was kept sharp."}, "in_the_perfect_crystal": [{"form": "in place of Si", "r²SCAN+rVV10": {"site_without_the_guest": {"neighbours": "4 Co at a mean 2.30 Å and 6 Si at a mean 2.65 Å", "Voronoi_volume_A3": 13.4}, "guest_to_neighbours_A": {"Co": [2.32, 2.32, 2.32, 2.32], "Si": [2.69, 2.69, 2.69, 2.69, 2.69, 2.69]}, "guest_Voronoi_volume_A3": 13.9, "largest_move_of_the_host_A": 0.04, "guest_Bader_charge_e": 0.88}}], "at_the_interface": [{"form": "in place of Si, 3.1 Å from the plane (the tightest site)", "such_places_per_nm2": 8.2, "r²SCAN+rVV10": {"site_without_the_guest": {"neighbours": "4 Co at a mean 2.30 Å and 6 Si at a mean 2.62 Å", "Voronoi_volume_A3": 13.1}, "guest_to_neighbours_A": {"Co": [2.31, 2.31, 2.31, 2.39], "Si": [2.59, 2.6, 2.6, 2.74, 2.74, 2.74]}, "guest_Voronoi_volume_A3": 13.8, "largest_move_of_the_host_A": 0.09, "guest_Bader_charge_e": 0.84, "segregation_energy_eV": -0.26}}, {"form": "in place of Si, 4.6 Å from the plane", "such_places_per_nm2": 8.2, "r²SCAN+rVV10": {"site_without_the_guest": {"neighbours": "4 Co at a mean 2.29 Å and 6 Si at a mean 2.65 Å", "Voronoi_volume_A3": 13.4}, "guest_to_neighbours_A": {"Co": [2.31, 2.32, 2.33, 2.33], "Si": [2.67, 2.67, 2.67, 2.71, 2.71, 2.71]}, "guest_Voronoi_volume_A3": 13.9, "largest_move_of_the_host_A": 0.09, "guest_Bader_charge_e": 0.88, "segregation_energy_eV": -0.25}}, {"form": "off its site, 3.8 Å from the plane, with one Si site left empty 2.1 Å away", "such_places_per_nm2": 2.73, "r²SCAN+rVV10": {"site_without_the_guest": {"neighbours": "3 Co at a mean 2.26 Å and 3 Si at a mean 2.59 Å", "Voronoi_volume_A3": 19.1}, "guest_off_that_site_A": 2.06, "guest_to_neighbours_A": {"Si": [2.44, 2.44, 2.45, 2.5, 2.5, 2.5, 2.53], "Co": [2.59, 2.59, 2.59, 2.68, 2.68, 2.68]}, "guest_Voronoi_volume_A3": 11.9, "largest_move_of_the_host_A": 0.21, "guest_Bader_charge_e": 0.41, "segregation_energy_eV": 0.18}}, {"form": "off its site, 3.8 Å from the plane, with one Si site (the roomiest) left empty 2.1 Å away", "such_places_per_nm2": 2.73, "r²SCAN+rVV10": {"site_without_the_guest": {"neighbours": "3 Co at a mean 2.26 Å and 3 Si at a mean 2.59 Å", "Voronoi_volume_A3": 19.4}, "guest_off_that_site_A": 2.06, "guest_to_neighbours_A": {"Si": [2.44, 2.44, 2.45, 2.5, 2.5, 2.5, 2.53], "Co": [2.59, 2.59, 2.59, 2.68, 2.68, 2.68]}, "guest_Voronoi_volume_A3": 11.9, "largest_move_of_the_host_A": 0.21, "guest_Bader_charge_e": 0.41, "segregation_energy_eV": 0.19}}, {"form": "off its site, 3.8 Å from the plane, with one Si site left empty 2.1 Å away", "such_places_per_nm2": 2.73, "r²SCAN+rVV10": {"site_without_the_guest": {"neighbours": "3 Co at a mean 2.27 Å and 3 Si at a mean 2.59 Å", "Voronoi_volume_A3": 19.3}, "guest_off_that_site_A": 2.07, "guest_to_neighbours_A": {"Si": [2.44, 2.44, 2.45, 2.5, 2.5, 2.5, 2.52], "Co": [2.59, 2.59, 2.59, 2.68, 2.68, 2.68]}, "guest_Voronoi_volume_A3": 11.9, "largest_move_of_the_host_A": 0.21, "guest_Bader_charge_e": 0.41, "segregation_energy_eV": 0.21}}], "lowest_form": {"segregation_energy_eV": {"r²SCAN+rVV10": -0.26, "rev-vdW-DF2": -0.2, "RPBE+D4": -0.25}, "agreement": "The methods agree on the sign. In r²SCAN+rVV10, rev-vdW-DF2 and RPBE+D4 the interface binds the guest. They span 0.06 eV, or 23% of the largest."}, "cohesion": {"method": "The cell is parted between its two materials by 13 Å of vacuum, with a dipole correction, and relaxed. The change in the work of separation is the guest's energy on the faces less that in its lowest form at the interface (Rice and Wang's measure), so a positive one strengthens it and a negative one embrittles it. This is ideal brittle parting, with no plasticity, and it matters only as far as the guest gathers there. r²SCAN+rVV10 relaxed 3 of the potential's forms on the faces. The two materials stay joined at the cell's second interface.", "lab_check": "This sort missed its lab check, of the sign of a guest's effect on adhesion. With the guest in the lowest form that counted on either face, r²SCAN (in some cases r²SCAN+rVV10) had the right sign in 12 of 13 cases where it lowers a measured adhesion, and in 6 of 11 where it raises one (3 of 11 before we found values on oxides' faces unsound, and stopped counting them). With the guest kept on the wire's face those were 9 of 13 and 9 of 11. Most of the measurements are loose, and a bare face can be far more reactive than a real one.", "with_the_guest_on_the_face_of_the_wire": {"form": "in place of Si, 2.9 Å beneath the outermost plane of the face of CoSi2", "r²SCAN+rVV10": {"site_without_the_guest": {"neighbours": "4 Co at a mean 2.29 Å and 6 Si at a mean 2.65 Å", "Voronoi_volume_A3": 13.4}, "guest_to_neighbours_A": {"Co": [2.31, 2.33, 2.33, 2.33], "Si": [2.67, 2.67, 2.67, 2.71, 2.71, 2.71]}, "guest_Voronoi_volume_A3": 13.9, "largest_move_of_the_host_A": 0.1, "guest_Bader_charge_e": 0.88, "change_in_work_function_eV": 0.01, "segregation_energy_eV": -0.24}, "change_in_work_of_separation_eV_per_guest": {"r²SCAN+rVV10": 0.02, "rev-vdW-DF2": -0.01, "RPBE+D4": 0.03}, "at_this_coverage": {"r²SCAN+rVV10": {"J_m2": 0.0, "percent_of_the_clean_work": 0.7}}, "agreement": "In r²SCAN+rVV10, rev-vdW-DF2 and RPBE+D4 the value is within 0.05 eV of zero."}, "with_the_guest_on_the_face_of_the_other_material": "No form there counted, so there's no value, though that parting may be the easier one."}, "structure": {"about": "The lowest form at the interface, relaxed in r²SCAN+rVV10, in Å, from the guest outwards. The interface is normal to z.", "cell": [[5.63, 9.751, 0.0], [-11.259, 0.0, 0.0], [0.0, 0.0, 20.642]], "atoms": "W 0.00 0.00 0.00; Co 1.92 -1.11 0.64; Co 0.00 2.22 0.65; Co -1.92 -1.11 0.64; Co 0.00 0.00 -2.39; Si 0.00 -2.25 1.29; Si -1.95 1.12 1.30; Si 1.94 1.12 1.31; Si 0.00 2.18 -1.66; Si 1.89 -1.09 -1.66; Si -1.89 -1.09 -1.67; Si 1.88 3.26 -0.15; Si 3.76 0.00 -0.15; Si -1.88 3.26 -0.15; Si 1.88 -3.26 -0.15; Si -3.76 0.00 -0.15; Si -1.88 -3.26 -0.15; Si 1.87 1.08 -3.19; Si -1.87 1.08 -3.19; Si 0.00 -2.16 -3.19; Co 3.77 2.17 0.62; Co -3.77 2.17 0.62; Co 0.00 -4.35 0.62; Co 1.87 3.25 -2.45; Co 3.75 0.00 -2.45; Co -1.88 3.25 -2.45; Co 1.87 -3.25 -2.45; Co -1.88 -3.25 -2.45; Co -3.75 0.00 -2.45; Si 3.81 -2.20 1.29; Si 0.00 4.40 1.29; Si -3.81 -2.20 1.30; Si 3.75 2.16 -1.67; Si -3.75 2.16 -1.67; Si 0.00 -4.33 -1.67; Si 0.01 0.00 -4.71; C 0.51 0.61 4.65; C 0.24 -0.78 4.66; C -0.56 1.54 4.66; C -1.10 -1.24 4.66; C 1.85 1.08 4.65; C 1.31 -1.71 4.66; C -1.91 1.08 4.66; C -2.17 -0.32 4.66; Si 3.75 -2.17 -3.19; Si 0.00 4.33 -3.19; Si -3.75 -2.17 -3.19; C 2.92 0.15 4.66; C 2.65 -1.24 4.67; C -0.30 2.93 4.66; C -1.37 -2.64 4.66; C 2.12 2.47 4.66; C 1.04 -3.10 4.66; Co -3.75 -4.34 0.61; Co -5.63 -1.08 0.61; Si 5.63 1.07 1.26; Si 3.74 4.34 1.26; C 1.04 3.40 4.67; C -0.30 -3.57 4.67; C -3.51 -0.78 4.66; C -2.98 2.01 4.67; Co -1.87 1.09 -5.49; Co 0.01 -2.16 -5.49; Co 1.88 1.09 -5.49; Si -3.75 -4.33 -1.68; Si -5.63 -1.08 -1.68; Si -1.87 -3.24 -4.75; Si -3.75 0.01 -4.75; Si 1.88 -3.24 -4.75; Si -1.87 3.26 -4.75; Si 3.76 0.01 -4.75; Si 1.88 3.26 -4.75; C -1.37 3.86 4.67; C -2.71 -3.10 4.66; C 4.26 0.61 4.66; C 3.72 -2.17 4.67; C -2.71 3.40 4.66; C -3.78 -2.17 4.66; Si 5.63 3.25 -0.17; Si -5.63 -3.25 -0.17; C 3.46 2.93 4.67; C 2.12 -4.03 4.66; C -4.32 1.54 4.66; C -4.59 0.15 4.66; Si 3.75 4.33 -3.19; Si 5.63 1.08 -3.19; Si -1.87 -1.08 -6.26; Si 1.88 -1.08 -6.26; Si 0.01 2.17 -6.26; C 4.53 2.01 4.66; C 1.31 4.79 4.67; C 3.46 -3.57 4.67; Co 5.63 3.25 -2.46; Co -5.63 -3.25 -2.46; Co -3.74 -2.16 -5.49; Co 3.76 -2.16 -5.49; Co 0.01 4.34 -5.49; C 5.33 -0.32 4.67; C -2.98 -4.49 4.67; C 3.72 4.33 4.67; C -5.12 -2.64 4.67; Si 0.01 -4.33 -6.26; Si -3.74 2.17 -6.26; Si 3.76 2.17 -6.26; C 5.87 2.47 4.66; Co 3.76 4.34 -5.49; C -6.19 -1.71 4.67; Co 5.64 1.09 -5.49; Si -5.62 -3.24 -4.76; Si 5.64 3.26 -4.76; C -0.80 0.16 8.03; C 0.28 -0.77 8.03; Si -1.87 1.09 -7.79; Si 0.01 -2.16 -7.79; Si 1.88 1.09 -7.79; C -5.39 -4.03 4.67; C -0.53 1.56 8.03; C 1.62 -0.30 8.03; C -2.14 -0.30 8.03; C 0.81 2.02 8.03; C 1.88 1.09 8.03; C 0.01 -2.16 8.04; C 5.07 4.79 4.67; Si -3.75 -4.33 -6.26; Si -5.62 -1.08 -6.26; C 2.69 -1.23 8.03; C -2.41 -1.69 8.03; C -1.60 2.48 8.03; C -1.33 -2.62 8.03; C 6.14 3.86 4.66; C -3.21 0.63 8.03; C 1.08 -3.09 8.03; Co -7.51 -4.34 0.62; Si 7.51 4.34 1.27; C -2.94 2.02 8.03; C 2.42 -2.62 8.03; C 3.22 1.56 8.03; C 1.08 3.41 8.03; Co -1.87 -1.07 -8.55; Co 1.88 -1.07 -8.55; Co 0.01 2.17 -8.55; Si -7.51 -4.33 -1.68; Si -3.75 -2.16 -7.79; Si 3.76 -2.16 -7.79; Si 0.01 4.34 -7.79; C 4.03 -0.77 8.03; C -1.33 3.88 8.03; C -1.60 -4.02 8.03; C -3.75 -2.16 8.03; C 4.30 0.63 8.03; C 0.01 4.34 8.04; Si 0.01 0.01 -9.21; C 0.81 -4.48 8.03; Si 7.51 4.33 -3.19; C -4.55 0.16 8.03; C 3.49 2.95 8.03; C 2.42 3.88 8.03; C -6.73 -4.49 4.67; C 3.49 -3.55 8.03; C -4.82 -1.23 8.03; Co 0.01 -4.33 -8.55; Co -3.74 2.18 -8.55; Co 3.76 2.17 -8.55; C -2.94 -4.48 8.03; C -4.01 -3.55 8.03; C -2.41 4.81 8.03; Si 3.76 4.34 -7.79; Si 5.64 1.09 -7.79; C 7.48 4.33 4.66; C 5.64 1.09 8.04; Si -1.87 -3.24 -9.21; Si -3.75 0.01 -9.21; Si 1.88 -3.24 -9.21; Si -1.87 3.26 -9.21; Si 3.76 0.01 -9.21; Si 1.88 3.26 -9.21; C 4.83 3.41 8.03; C -6.16 -1.69 8.03; Co 7.51 4.34 -5.49; C 5.90 2.48 8.03; Co -3.74 -4.32 -8.55; Co -5.62 -1.08 -8.55; C -5.35 -4.02 8.03; C 5.10 4.81 8.03; Si -7.50 -4.33 -6.26; C -6.43 -3.09 8.03; C 7.25 2.95 8.03; Si -5.62 -3.25 -9.21; Si 5.64 3.26 -9.21; Si 7.51 4.34 -7.79; C 7.51 4.34 8.03; Co -7.50 -4.33 -8.55"}, "run_times": ["r²SCAN+rVV10 stresses of the perfect crystal, for its lattice, in the DFT code (3 atoms): 8 s on 16 vCPUs (AMD EPYC).", "relaxations with the learned potential PET-MAD, which propose the guest's sites, 3 runs (96 to 192 atoms): 68 to 468 s each on 16 vCPUs (AMD EPYC).", "r²SCAN+rVV10 relaxation, 14 runs (96 to 192 atoms): 59 to 3,733 s each on 8 vCPUs (AMD EPYC, AMD EPYC 9755, Intel Xeon).", "r²SCAN+rVV10 single point, with a search for lower electronic states, in the DFT code, 2 runs (96 atoms): 593 to 682 s each on 8 vCPUs (Intel Xeon).", "rev-vdW-DF2 stresses of the perfect crystal, for its lattice, in the DFT code (3 atoms): 11 s on 16 vCPUs (AMD EPYC).", "rev-vdW-DF2 single point, with a search for lower electronic states, in the DFT code, 2 runs (96 atoms): 246 to 304 s each on 8 vCPUs (AMD EPYC, AMD EPYC 9755).", "RPBE+D4 stresses of the perfect crystal, for its lattice, in the DFT code (3 atoms): 8 s on 16 vCPUs (AMD EPYC).", "RPBE+D4 single point, with a search for lower electronic states, in the DFT code, 2 runs (96 atoms): 206 to 343 s each on 8 vCPUs (AMD EPYC, Intel Xeon).", "r²SCAN+rVV10 single point, with a search for lower electronic states, in the DFT code, 8 runs (192 atoms): 611 to 1,135 s each on 16 vCPUs (AMD EPYC, AMD EPYC 9755, Intel Xeon).", "rev-vdW-DF2 single point, with a search for lower electronic states, in the DFT code (192 atoms): 355 s on 16 vCPUs (AMD EPYC).", "rev-vdW-DF2 single point, with a search for lower electronic states, in the DFT code, 2 runs (192 atoms): 21 to 27 s each on one H200.", "RPBE+D4 single point, with a search for lower electronic states, in the DFT code (192 atoms): 263 s on 16 vCPUs (AMD EPYC).", "RPBE+D4 single point, with a search for lower electronic states, in the DFT code, 2 runs (192 atoms): 22 to 26 s each on one H200.", "r²SCAN+rVV10 single point, with a search for lower electronic states, in the DFT code (192 atoms): 79 s on one H200.", "rev-vdW-DF2 single point, with a search for lower electronic states, in the DFT code, 2 runs (192 atoms): 29 to 36 s each on one H100.", "RPBE+D4 single point, with a search for lower electronic states, in the DFT code, 2 runs (192 atoms): 28 to 30 s each on one H100."]}